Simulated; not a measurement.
{"formula": "YAu4Ga2Al", "space_group": "R-3m", "property": "optical response and colour of a metal", "method": {"name": "r²SCAN", "program": "dft", "known_error": "In our tests on 21 metals, its reflectance near 633 nm missed the measured one by 4 percentage points in the median, but by 19 to 28 in copper, TiN and AuAl₂, and in an earlier test by 38 in VN."}, "notes": ["The spectrum is that of independent particles, without local fields or spin–orbit coupling. The free electrons' damping isn't calculated, but taken as 0.1 eV. The transitions between bands are smeared by 0.1 eV, and their lifetimes, which would smooth peaks and dips, are left out.", "A reflectance is a flat surface's at normal incidence, and the colour is that of its mirror reflection in daylight. They and ε are means over polarisations. The film is free-standing and has that mean ε, and the sunlight is AM1.5G. The sphere is far smaller than the wavelength, and a value for a range is a mean over photon energy. The dip is the lowest clear local minimum from 390 to 750 nm, and its place is only rough.", "r²SCAN puts the filled d bands of Au too high, so any transitions from them begin too low, in a true metal by some tenths of an eV.", "The lowest plasmon is taken as the first energy at which ε₁ rises through zero with an ε₂ under 2, or under 5 if that zero is sharp. The strongest peak of energy loss can lie far higher. Over 8 eV ε₁ often grazes zero, so the plasmon can be many eV wide, and another zero could have counted. Its energy hasn't been tested against measurement."], "structure": {"cell": {"a": 4.432, "c": 26.17}, "sites": [["Y", "3a", 0, 0, 0], ["Au", "6c", 0, 0, 0.1368], ["Au", "6c", 0, 0, 0.3987], ["Ga", "6c", 0, 0, 0.2587], ["Al", "3b", 0, 0, 0.5]], "relaxed_in": "r²SCAN", "starting_structure": "a calculated one from the Alexandria database"}, "values": {"unscreened_plasma_energy_of_free_electrons_eV": 5.66, "least_unscreened_plasma_energy_over_polarisations_eV": 4.96, "polarisation_of_plasmon_and_onset": "across c", "lowest_plasmon_eV": 12.55, "interband_onset_eV": null, "reflectance_percent": {"450 nm": 60, "550 nm": 63, "633 nm": 65, "650 nm": 67}, "permittivity_at_633_nm": {"ε1": -10, "ε2": 19}, "dip_in_reflectance": {"wavelength_nm": 430, "reflectance_percent": 59}, "interband_ε2": {"0.5 eV": 87, "0.75 eV": 82, "1 eV": 46, "1.25 eV": 31, "1.5 eV": 22, "2 eV": 18, "3 eV": 14, "5 eV": 5.2}, "plasmonic_quality_−ε1/ε2_at_633_nm": 0.55, "colour_CIELAB": {"L*": 83, "a*": 0, "b*": 2, "C*": 2}, "sunlight_absorbed_by_an_opaque_piece_percent": 30, "daylight_through_a_10_nm_film_percent": 22, "width_of_hyperbolic_range_eV": 0.0, "absorption_of_a_small_sphere_in_water_um2_per_um3": {"400 to 700 nm": 15, "700 to 1350 nm": 3.7}, "mean_interband_ε2_from_800_to_2500_nm": 52}, "ground_state": {"method": "r²SCAN", "program": "dft", "energy_above_hull_meV_per_atom": 77, "magnetic_order": "none"}, "notes_on_the_results": {"notes": ["The free electrons' plasma energy is 5.66 eV (6.0 across c and 5.0 along c). The plasmon is given for light polarised across c, where the crystal conducts best. With the transitions between bands, the lowest plasmon lies at 12.55 eV, where that polarisation's ε₁ rises through zero and ε₂, with the free electrons' part, is 1.4.", "For light polarised across c, the ε₂ of the transitions between bands is already over 1 at 0.3 eV, the lowest energy that is looked at, so no onset is given. A clear window, in which it stays under 1 just above the plasmon, is looked for only where the plasmon lies under 5 eV.", "The absorption of a small sphere of it in water has no strong, clear peak between 0.5 and 5 eV, but rises to 92 μm² per μm³ by 5 eV. The sphere's plasmon needs ε₁ near −3.5 and a small ε₂.", "From 6.52 eV to 7.61 eV, ε₁ is negative for one polarisation and positive for another, and that is the widest of several such stretches. But to count as hyperbolic it has to be larger in size than ε₂ in both, and no such range is 0.05 eV wide. Within that stretch it comes nearest at 7.36 eV, where ε is −0.83 + 4.2i across c and 0.77 + 4.0i along c."]}, "run_times": {"this_property": ["r²SCAN single point with independent-particle optics (8 atoms, 400 k-points, 108 bands, k·p interpolation between the k-points): 90 s on 4 vCPUs (AMD EPYC)."]}}